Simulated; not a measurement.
{"formula": "Mg2InSbN4", "space_group": "Pmn2_1", "property": "point defect", "of": {"defect": "O on N's site", "site": ["N", "2a", 0, 0.6779, 0.632]}, "method": {"name": "r²SCAN supercell at one k-point, searched from several starting structures in PBEsol, relaxed in VASP, given its energies by single points in our DFT code, corrected for its size, and set against HSE06's band edges", "program": "VASP 6.6.1 for the supercells' structures, with our DFT code for their energies, our DFT code for the band edges and the permittivity, and pydefect 0.10.1 for the correction", "known_error": "Twenty donors' levels were 0.15 eV from measured ones on average, but the seven deeper than 0.1 eV were 0.4 off and the worst 1.4; formation energies were 0.5 eV off for Schottky and Frenkel pairs, nearly all in halides, and a like calculation of neutral oxygen vacancies was 0.8 eV off. All those tests but the oxygen vacancies' had VASP's energies for the supercells, and not our DFT code's. The cells weren't relaxed again in our DFT code, which would usually change the energies only slightly."}, "notes": ["Only the nearest neighbours are listed, so longer bonds may be left out.", "The remaining notes are on the crystal's structure and ground state.", "The gap in r²SCAN is typically 20 to 30% too narrow, by our tests."], "caution": "Some of these results are doubtful; see the notes after them.", "values": {"host_band_gap_eV": 2.24, "stable_charges": [1, 0], "transition_levels": [{"charges": "+1/0", "above_valence_band_eV": 2.21, "below_conduction_band_eV": 0.03, "kind": "shallow donor"}], "formation_energy_with_fermi_level_at_valence_band_top_eV": {"+1": -0.38, "0": 1.83, "-1": 4.8}, "formation_energy_with_fermi_level_in_mid_gap_eV": 0.74, "growth_for_these_energies": {"chemical_potentials_from_elements_at_0_K_eV": {"O": -4.41, "N": 0.0}, "in_equilibrium_with": ["solid Mg₃N₂ from the Materials Project", "solid MgO from the Materials Project"]}}, "structure": {"cell": {"a": 6.831, "b": 5.943, "c": 5.486}, "sites": [["Mg", "4b", 0.2492, 0.167, 0], ["In", "2a", 0, 0.3351, 0.4989], ["Sb", "2a", 0, 0.6701, 0.9952], ["N", "2a", 0, 0.349, 0.1022], ["N", "2a", 0, 0.6779, 0.632], ["N", "4b", 0.2355, 0.8337, 0.1177]], "relaxed_in": "r²SCAN", "starting_structure": "a calculated one from the Alexandria database"}, "ground_state": {"method": "r²SCAN", "program": "our DFT code", "energy_above_hull_meV_per_atom": 7, "magnetic_order": "none"}, "notes_on_the_results": {"notes": ["Charges from +1 to −1 were calculated, in a supercell of 64 atoms whose images lie 10.6 Å apart. There, at one mean-value k-point, away from Γ, VASP relaxed 14 defect structures with PBEsol, and then, with r²SCAN, the best at each charge that the defect held. A relaxation stops, often at its first step in the second functional, once it is predicted to gain under 4 meV more in the first or 8 meV in the second, and that gain is counted. One that runs out of steps may have up to 50 meV left. The size correction (after Kumagai and Oba) uses a static permittivity of 8.4 to 10.4 by axis. Of three sites it is on the one that is lowest at a charge of +1, by 0.08 and 0.08 eV in PBEsol. Its other charges were started only there, and on another site its levels may differ.", "Aligned by the mean electrostatic potential, HSE06's valence-band top lies 0.54 eV below r²SCAN's, and its conduction-band bottom 0.16 eV above r²SCAN's, whose gap is 1.55 eV with the supercell's settings. These values leave out spin–orbit coupling, which hardly changes the ground state's gap. Unless it is said below, a deep level stays put while those edges move, so its depth changes by that edge's shift.", "The formation energies and levels are from single points in our DFT code with r²SCAN, at the same k-point, on the structures that VASP relaxed: the perfect cell's and the defect's at charges of +1 and −1. The elements' energies are our DFT code's too, as the chemical potentials are. The structures, the spins, the orbitals that decide which states count and the band masses are VASP's. So are r²SCAN's own gap and band edges above.", "The level (+1/0) is shallow: no deeper state of its electron was found by a search that began in PBEsol, and a hydrogen-like model with a calculated band mass of 0.18 free-electron masses binds it by roughly 0.028 eV. No negative state was found to be stable in the gap (though the crossing (+1/−1) lies only 0.35 eV inside the conduction band).", "At a charge of +1, it has 1 Sb at 2.05 Å, 2 Mg at 2.10 Å and 1 In at 2.26 Å, where N had 1 Sb at 1.99 Å, 2 Mg at 2.08 Å and 1 In at 2.16 Å.", "At a charge of −1 it or the atoms near it can rearrange, but the best such structure that was found misses being stable by 0.73 eV where it comes nearest: it has 2 Mg at 1.98 Å, 1 In at 2.12 Å and 1 Sb at 2.26 Å, where N had 1 Sb at 1.99 Å, 2 Mg at 2.08 Å and 1 In at 2.16 Å (of which 1 Sb is now 3.02 Å away), and lies 1.0 Å off the site.", "By these energies the crystal can't form from N₂ at 1000 K and 1 bar (−1.03 eV for N), so, of the growths that its competing phases allow, the one that needs the least of that gas is taken, whether or not it is the best. These energies put the crystal 1 meV per atom above its competing phases of other formulas, which is within the functional's error, so it is taken as level with them, which narrows the chemical potentials' range or fixes them.", "With the Fermi level less than 0.38 eV above the valence-band top its energy is below zero, so it would form until it had pushed the Fermi level back."]}, "run_times": {"this_property": ["Our DFT code, r²SCAN single point, 4 runs: from 11 s (16 atoms, 48 k-points) to 51 s (64 atoms, 1 k-point, charged cell) on 4 vCPUs, summing to 2.4 min.", "Our DFT code, HSE06 single point (16 atoms, 54 k-points): 61 s on 16 vCPUs (AMD EPYC).", "Our DFT code, r²SCAN single point with band energies (16 atoms, 108 k-points, bands at 4 k-points): 18 s on 4 vCPUs (AMD EPYC).", "Our DFT code, r²SCAN DFPT Γ-point phonons, permittivity and Born charges with their ground state (16 atoms, 72 k-points, 336-point k-mesh for the density and further k-points of its own for the field's response): 2.9 min on 16 vCPUs (AMD EPYC).", "pydefect, finite-size charge corrections, 13 runs: 2 to 3 s each on 4 vCPUs, summing to 37 s.", "Its runs, timed or not, include those on the perfect crystal, and any on an element, but not those behind its hull of competing phases."]}}